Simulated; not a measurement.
{"formula": "Cs2CeThSe4", "space_group": "P2/m", "property": "magnetic ground state among collinear orders", "method": {"name": "r²SCAN+rVV10", "program": "dft", "known_error": "On compounds of Ce, Yb and the actinides in our tests, it told rightly whether a magnet has a net moment or is an antiferromagnet in 29 of 41, and gave moments to 30 of 43 that have no magnetic order. Its competing phases and elements may have used any of our builds. Put on one zero, their energies agreed within 0.13 meV per atom in nine of ten, but about one magnetic run in fifty ended in another state."}, "notes": ["The moments are spins alone, and a site's is that within a sphere whose radius is about 0.4 of its atom's shortest bond.", "The values with spin–orbit coupling rest on a further run, with no atom moved and the spins started along c. All the others leave it out. A small change in Ce's spin doesn't show that the coupling matters little.", "r²SCAN leaves the 4f electron of trivalent Ce at the Fermi level, which can make an insulator a metal. A partly filled 4f shell has several states in r²SCAN, and a calculation can end in one that is up to 0.1 eV per atom above the lowest.", "r²SCAN+rVV10 can give a metal moments that are too large, or that the real one lacks, and can choose the wrong order.", "The moment on Ce is the spin alone, without the orbital moment, which opposes the spin and is usually larger."], "caution": "Some of these results are doubtful; see the notes after them.", "structure": {"cell": {"a": 7.525, "b": 4.338, "c": 8.731, "beta": 106.65}, "sites": [["Cs", "1a", 0, 0, 0], ["Cs", "1e", 0.5, 0.5, 0], ["Ce", "1f", 0, 0.5, 0.5], ["Th", "1g", 0.5, 0, 0.5], ["Se", "2m", 0.2392, 0, 0.6944], ["Se", "2n", 0.2744, 0.5, 0.3055]], "relaxed_in": "r²SCAN+rVV10", "starting_structure": "a calculated one from the Alexandria database"}, "values": {"magnetic_order": "antiferromagnetic", "kind_of_order_is_decided_in_this_method": false, "net_moment_μB_per_formula_unit": 0.0, "site_moments_μB": {"Ce": [1.11, -1.11], "Th": [0.05, -0.05]}, "with_spin_orbit": {"sizes_of_spin_moments_μB": {"Ce": 1.11}}, "without_it_on_the_same_k_points": {"sizes_of_spin_moments_μB": {"Ce": 1.12}}, "list_of_orders": [{"order": "the ground state's order (spins opposed in none of the Ce–Ce pairs at 4.34 Å, none at 7.52 Å and all at 8.73 Å)", "energy_meV_per_magnetic_atom": -3.8}, {"order": "parallel spins", "energy_meV_per_magnetic_atom": 0}, {"order": "spins opposed in all of the Ce–Ce pairs at 4.34 Å, all at 7.52 Å and none at 8.73 Å", "energy_meV_per_magnetic_atom": 2.2}, {"order": "spins opposed in all of the Ce–Ce pairs at 4.34 Å, all at 7.52 Å and all at 8.73 Å", "energy_meV_per_magnetic_atom": 2.3}]}, "ground_state": {"method": "r²SCAN+rVV10", "program": "dft", "energy_above_hull_meV_per_atom": 16}, "notes_on_the_results": {"notes": ["By their coarse meshes of k-points, the list's energies can be several meV off.", "The magnetic order is undecided, since the lowest states are too close to rank with confidence. One of them has a net moment of 1.3 μB per formula unit, and the values are for another. Spins are parallel out to 8.68 Å, and opposed in all of the Ce–Ce pairs at 8.73 Å and in all at 9.75 Å. The spins form alternating (001) layers, 8.4 Å apart.", "This is the lowest state found from nine collinear starts. The list's distances and energies, per Ce, are from rougher runs with fewer k-points, on the structure relaxed from parallel spins. With the full k-points, and relaxed only where that promised a gain, this state lies 3.5 meV per Ce below parallel spins. Relaxing this order promised next to no gain, so its structure is the one to which the parallel start relaxed. The list leaves out further states, from +2.5 up."]}}